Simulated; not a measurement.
{"series": "V on In's site in different crystals", "what_changes": "the host, in order of its band gap", "about": "These values are gathered from the members' own records, and the series may have further members that aren't given here. A pair of members is compared in the methods that have both. The methods disagree on it if two put it in opposite orders, each by more than any stated margin, and it's otherwise too close to tell if one is within that margin. Signs are counted likewise. A percentage is null where the mean size is within the margin. Agreement between methods doesn't show that they're right.", "quantities": [{"quantity": "the donor level, at which it stops being positive, in eV below the conduction-band bottom", "methods_and_checks": ["Each member is one guest atom in a supercell at one k-point, corrected for the cell's size, and usually by a larger cell in r²SCAN, which in narrow gaps has four. With VASP its structures were searched for in PBEsol and relaxed in r²SCAN, with rVV10 where that is named. The hybrids HSE06 and DD-RSH-CAM, in our DFT code, start mainly from those and from each other's, and r²SCAN's levels are set against HSE06's band edges, so the three aren't independent. Spin–orbit coupling is left out. Where an element has several sites, members may be on different ones. A value that isn't settled is left out, and the members' own records have further doubts. On 104 measured levels r²SCAN was 14% of the gap off on average, which passed our mark. It missed on 3d metals on a site and in Ge. On 105 measured levels HSE06 was 13% of the gap off on average, which passed our mark. It missed on 3d metals on a site, on interstitials and in Ge. On 98 measured levels DD-RSH-CAM was 16% of the gap off on average, which passed our mark. It missed on 3d metals on a site, on interstitials, in Ge, on single acceptors, on interstitial hydrogen and on 3d metals. The tests of the method as it's run here weren't blind: the calculation, and our rules for which values count, were refined after results on those cases had been seen, though nothing was fitted to them. In earlier blind tests against measurement, all three passed our mark on hydrogen and missed it on single donors, and r²SCAN passed it on 3d metals and missed it on single acceptors. A level in the gap is never negative, so the tally of signs says nothing here."], "members": [{"member": "InN (P6_3mc)", "note": "A hydrogen-like model gives it in each method.", "r²SCAN": 0.01, "HSE06": 0.0, "DD-RSH-CAM": 0.0}, {"member": "InSb (F-43m)", "note": "None was found in HSE06 and DD-RSH-CAM. None is counted, though there may be one, in r²SCAN+rVV10."}, {"member": "InAs (F-43m)", "note": "None was found in each method."}, {"member": "In3AlAs4 (P-43m)", "note": "None was found in HSE06 and DD-RSH-CAM.", "r²SCAN+rVV10": 0.99}, {"member": "InP (F-43m)", "note": "None was found in HSE06 and DD-RSH-CAM.", "r²SCAN+rVV10": 1.35}, {"member": "In2O3 (Ia-3)", "note": "It isn't settled in r²SCAN.", "HSE06": 0.34, "DD-RSH-CAM": 1.25}, {"member": "ZnInGaO4 (R3m)", "r²SCAN": 0.76, "HSE06": 1.11, "DD-RSH-CAM": 2.06}, {"member": "InAl3As4 (P-43m)", "note": "None was found in HSE06 and DD-RSH-CAM. It has no larger supercell.", "r²SCAN": 2.13}, {"member": "InAlP2 (P-4m2)", "note": "None was found in HSE06 and DD-RSH-CAM.", "r²SCAN": 1.96}, {"member": "InAl3P4 (P-43m)", "note": "None was found in HSE06 and DD-RSH-CAM.", "r²SCAN": 2.07}, {"member": "InAl7N8 (Cm)", "r²SCAN": 1.93, "HSE06": 2.23, "DD-RSH-CAM": 2.88}], "agreement": {"margin": 0.05, "all methods": {"on_each_member's_sign": {"agree": 3, "disagree": 0, "too_close_to_tell": 1}, "on_each_pair's_order": {"agree": 6, "disagree": 0}}, "HSE06 against r²SCAN": {"on_each_member's_sign": {"agree": 2, "disagree": 0, "too_close_to_tell": 1}, "on_each_pair's_order": {"agree": 3, "disagree": 0}, "mean_difference": 0.213, "mean_absolute_difference_as_percent_of_the_mean_size": 24.4, "mean_absolute_difference_in_changes_between_members_as_percent_of_their_mean_size": 18.8}, "DD-RSH-CAM against r²SCAN": {"on_each_member's_sign": {"agree": 2, "disagree": 0, "too_close_to_tell": 1}, "on_each_pair's_order": {"agree": 3, "disagree": 0}, "mean_difference": 0.747, "mean_absolute_difference_as_percent_of_the_mean_size": 83.7, "mean_absolute_difference_in_changes_between_members_as_percent_of_their_mean_size": 68.2}}}, {"quantity": "the acceptor level, at which it turns negative, in eV above the valence-band top", "methods_and_checks": ["Each member is one guest atom in a supercell at one k-point, corrected for the cell's size, and usually by a larger cell in r²SCAN, which in narrow gaps has four. With VASP its structures were searched for in PBEsol and relaxed in r²SCAN, with rVV10 where that is named. The hybrids HSE06 and DD-RSH-CAM, in our DFT code, start mainly from those and from each other's, and r²SCAN's levels are set against HSE06's band edges, so the three aren't independent. Spin–orbit coupling is left out. Where an element has several sites, members may be on different ones. A value that isn't settled is left out, and the members' own records have further doubts. On 104 measured levels r²SCAN was 14% of the gap off on average, which passed our mark. It missed on 3d metals on a site and in Ge. On 105 measured levels HSE06 was 13% of the gap off on average, which passed our mark. It missed on 3d metals on a site, on interstitials and in Ge. On 98 measured levels DD-RSH-CAM was 16% of the gap off on average, which passed our mark. It missed on 3d metals on a site, on interstitials, in Ge, on single acceptors, on interstitial hydrogen and on 3d metals. The tests of the method as it's run here weren't blind: the calculation, and our rules for which values count, were refined after results on those cases had been seen, though nothing was fitted to them. In earlier blind tests against measurement, all three passed our mark on hydrogen and missed it on single donors, and r²SCAN passed it on 3d metals and missed it on single acceptors. A level in the gap is never negative, so the tally of signs says nothing here."], "members": [{"member": "InN (P6_3mc)", "note": "None is counted, though there may be one, in each method."}, {"member": "InSb (F-43m)", "note": "None was found in HSE06. None is counted, though there may be one, in r²SCAN+rVV10.", "DD-RSH-CAM": 0.34}, {"member": "InAs (F-43m)", "note": "None was found in each method."}, {"member": "In3AlAs4 (P-43m)", "note": "None was found in r²SCAN+rVV10 and HSE06.", "DD-RSH-CAM": 1.0}, {"member": "InP (F-43m)", "note": "None was found in r²SCAN+rVV10 and HSE06.", "DD-RSH-CAM": 1.44}, {"member": "In2O3 (Ia-3)", "note": "None is counted, though there may be one, in each method."}, {"member": "ZnInGaO4 (R3m)", "note": "None was found in each method."}, {"member": "InAl3As4 (P-43m)", "note": "It has no larger supercell.", "r²SCAN": 1.7, "HSE06": 1.51, "DD-RSH-CAM": 1.37}, {"member": "InAlP2 (P-4m2)", "r²SCAN": 1.79, "HSE06": 1.62, "DD-RSH-CAM": 1.57}, {"member": "InAl3P4 (P-43m)", "r²SCAN": 2.06, "HSE06": 1.9, "DD-RSH-CAM": 1.85}, {"member": "InAl7N8 (Cm)", "note": "None was found in each method."}], "agreement": {"margin": 0.05, "all methods": {"on_each_member's_sign": {"agree": 3, "disagree": 0}, "on_each_pair's_order": {"agree": 3, "disagree": 0}}, "r²SCAN against DD-RSH-CAM": {"on_each_member's_sign": {"agree": 3, "disagree": 0}, "on_each_pair's_order": {"agree": 3, "disagree": 0}, "mean_difference": 0.253, "mean_absolute_difference_as_percent_of_the_mean_size": 15.9, "mean_absolute_difference_in_changes_between_members_as_percent_of_their_mean_size": 25.0}, "HSE06 against DD-RSH-CAM": {"on_each_member's_sign": {"agree": 3, "disagree": 0}, "on_each_pair's_order": {"agree": 3, "disagree": 0}, "mean_difference": 0.08, "mean_absolute_difference_as_percent_of_the_mean_size": 5.0, "mean_absolute_difference_in_changes_between_members_as_percent_of_their_mean_size": 18.8}}}, {"quantity": "formation energy from the elements at 0 K, with the Fermi level in mid-gap, in eV", "methods_and_checks": ["The guest comes from its element at 0 K, and any atom that it replaces returns to its own, so no compound limits their chemical potentials. The Fermi level is in the middle of HSE06's gap, and each method has its own lowest charge there. The elements have r²SCAN's structures and magnetic orders in each method, but for weak moments and moves worth under 0.05 eV, and any change that r²SCAN found in a larger supercell is added in each. Unless it's noted otherwise, the r²SCAN and rev-vdW-DF2 values are VASP's, shifted by our DFT code's difference from it on single points in r²SCAN. The HSE06 value comes from the same code and supercells as its levels, with no dispersion forces. The rev-vdW-DF2 value comes from single points in VASP on r²SCAN's structures and spins, at each charge within 0.5 eV of the lowest in r²SCAN. HSE06's and rev-vdW-DF2's formation energies haven't been checked against measurements."], "members": [{"member": "InN (P6_3mc)", "note": "HSE06's value rests on elemental V, and a hybrid is poorly suited to a metal with partly filled d bands.", "r²SCAN": -3.92, "HSE06": -3.88, "rev-vdW-DF2": -3.92}, {"member": "InSb (F-43m)", "note": "HSE06's value rests on elemental V, and a hybrid is poorly suited to a metal with partly filled d bands.", "r²SCAN+rVV10": 1.12, "HSE06": 0.54, "rev-vdW-DF2": 1.38}, {"member": "InAs (F-43m)", "note": "HSE06's value rests on elemental V, and a hybrid is poorly suited to a metal with partly filled d bands.", "r²SCAN+rVV10": 0.61, "HSE06": -0.02, "rev-vdW-DF2": 0.84}, {"member": "In3AlAs4 (P-43m)", "note": "HSE06's value rests on elemental V, and a hybrid is poorly suited to a metal with partly filled d bands.", "r²SCAN+rVV10": 0.61, "HSE06": -0.06, "rev-vdW-DF2": 0.86}, {"member": "InP (F-43m)", "note": "HSE06's value rests on elemental V, and a hybrid is poorly suited to a metal with partly filled d bands.", "r²SCAN+rVV10": 0.33, "HSE06": -0.31, "rev-vdW-DF2": 0.53}, {"member": "In2O3 (Ia-3)", "note": "HSE06's value rests on elemental V, and a hybrid is poorly suited to a metal with partly filled d bands.", "r²SCAN": -3.7, "HSE06": -3.8, "rev-vdW-DF2": -3.98}, {"member": "ZnInGaO4 (R3m)", "note": "The charge in mid-gap is +1 in r²SCAN, +1 in HSE06, +2 in rev-vdW-DF2. HSE06's value rests on elemental V, and a hybrid is poorly suited to a metal with partly filled d bands.", "r²SCAN": -2.31, "HSE06": -2.92, "rev-vdW-DF2": -2.55}, {"member": "InAl3As4 (P-43m)", "note": "HSE06's value rests on elemental V, and a hybrid is poorly suited to a metal with partly filled d bands. It has no larger supercell.", "r²SCAN": 0.7, "HSE06": 0.09, "rev-vdW-DF2": 1.07}, {"member": "InAlP2 (P-4m2)", "note": "HSE06's value rests on elemental V, and a hybrid is poorly suited to a metal with partly filled d bands.", "r²SCAN": 0.35, "HSE06": -0.25, "rev-vdW-DF2": 0.65}, {"member": "InAl3P4 (P-43m)", "note": "HSE06's value rests on elemental V, and a hybrid is poorly suited to a metal with partly filled d bands.", "r²SCAN": 0.39, "HSE06": -0.23, "rev-vdW-DF2": 0.73}, {"member": "InAl7N8 (Cm)", "note": "HSE06's value rests on elemental V, and a hybrid is poorly suited to a metal with partly filled d bands.", "r²SCAN": -2.05, "HSE06": -2.51, "rev-vdW-DF2": -1.89}], "agreement": {"margin": 0.1, "all methods": {"on_each_member's_sign": {"agree": 5, "disagree": 3, "too_close_to_tell": 3}, "on_each_pair's_order": {"agree": 50, "disagree": 0, "too_close_to_tell": 5}}, "rev-vdW-DF2 against HSE06": {"on_each_member's_sign": {"agree": 5, "disagree": 3, "too_close_to_tell": 3}, "on_each_pair's_order": {"agree": 50, "disagree": 0, "too_close_to_tell": 5}, "mean_difference": 0.643, "mean_absolute_difference_as_percent_of_the_mean_size": 51.4, "mean_absolute_difference_in_changes_between_members_as_percent_of_their_mean_size": 23.4}, "r²SCAN against HSE06": {"on_each_member's_sign": {"agree": 4, "disagree": 2, "too_close_to_tell": 1}, "on_each_pair's_order": {"agree": 19, "disagree": 0, "too_close_to_tell": 2}, "mean_difference": 0.423, "mean_absolute_difference_as_percent_of_the_mean_size": 22.2, "mean_absolute_difference_in_changes_between_members_as_percent_of_their_mean_size": 14.5}, "r²SCAN+rVV10 against HSE06": {"on_each_member's_sign": {"agree": 1, "disagree": 1, "too_close_to_tell": 2}, "on_each_pair's_order": {"agree": 5, "disagree": 0, "too_close_to_tell": 1}, "mean_difference": 0.63, "mean_absolute_difference_as_percent_of_the_mean_size": 271.0, "mean_absolute_difference_in_changes_between_members_as_percent_of_their_mean_size": 10.8}}}]}